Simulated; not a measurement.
{"formula": "Ba3Ga2ZrO8", "space_group": "P-3m1", "property": "refractive index and optical absorption", "method": {"name": "r²SCAN by independent particles, moved to HSE06's gap, without excitons, local fields, phonons or spin–orbit coupling", "program": "dft", "known_error": "In our tests on 54 crystals with direct gaps over 1.2 eV, it missed the refractive index measured below the gap by 3% on average, while Abbe numbers were about a quarter too high, and absorption near the edge was often only half the measured."}, "notes": ["The remaining notes are on the crystal's structure and ground state.", "The gap in r²SCAN is typically 20 to 30% too narrow, by our tests."], "values": {"refractive_index_at_long_wavelengths": 1.91, "electronic_permittivity": 3.65, "refractive_index_at_589_nm": 1.94, "refractive_index_at_589_nm_by_polarisation": {"across c": 1.92, "along c": 1.99}, "birefringence_at_long_wavelengths": 0.069, "birefringence_at_589_nm": 0.073, "abbe_number": 39, "onset_of_direct_absorption_at_1_per_μm_eV": 5.5, "onset_above_band_gap_eV": 0.07, "onset_of_direct_absorption_at_10_per_μm_eV": 6.24, "direct_absorption_at_589_nm_per_μm": 0, "efficiency_of_an_ideal_solar_cell_0.5_μm_thick_by_direct_absorption_percent": 0.0}, "structure": {"cell": {"a": 5.83, "c": 7.465}, "sites": [["Ba", "1a", 0, 0, 0], ["Ba", "2d", "1/3", "2/3", 0.3352], ["Ga", "2d", "1/3", "2/3", 0.7774], ["Zr", "1b", 0, 0, 0.5], ["O", "2d", "1/3", "2/3", 0.0143], ["O", "6i", 0.1661, 0.8339, 0.6682]], "relaxed_in": "r²SCAN", "starting_structure": "a calculated one from the Alexandria database"}, "ground_state": {"method": "r²SCAN", "program": "dft", "energy_above_hull_meV_per_atom": 44, "magnetic_order": "none"}, "notes_on_the_results": {"notes": ["Every transition is moved up by 0.93 eV, which makes the least direct gap 5.46 eV, as in HSE06. The band gap in HSE06 is 5.42 eV, and without phonons nothing is absorbed between the two.", "The transition across r²SCAN's least direct gap, at Γ, is allowed: its Kane energy 2|p|²/m is 2.21 eV, as a mean over polarisations (3.3 across c and 0.00 along c). That is summed over the 2 transitions within about 0.03 eV of the lowest.", "Some polarisation reaches 1 per μm at 5.48 eV, and at 5.70 eV all of them do, a spread of 0.22 eV. By axis, it is first reached at 5.48 eV across c and 5.70 eV along c.", "Up to 12 eV, the mean ε₂, smoothed, has peaks of 5.4 at 7.3 eV, 3.5 at 10.2 eV and 4.0 at 11.2 eV.", "The onsets share the error of HSE06's gap. In our tests on crystals other than halides to which it gave 4 to 6 eV, HSE06 missed 14 measured band gaps by 0.4 eV on average, nearly always too narrow, and 28 edges of absorption by as much, either way."]}, "run_times": {"this_property": ["HSE06 single point with band energies (14 atoms, 36 k-points, bands at 3 k-points): 17 s on 16 vCPUs (AMD EPYC).", "r²SCAN single point with independent-particle optics, 2 runs (14 atoms, 100 k-points): 19 s (1 k-point for the optics, 49 empty bands) and 16 min (66 empty bands) on 4 vCPUs (AMD EPYC).", "Together these used 72 vCPU-minutes."]}}